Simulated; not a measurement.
{"what": "Decomposition of CoO in the gas", "formula": "CoO", "about": "The first step by which one uncharged molecule falls into two, in the gas, which competes with atomic layer deposition. Routes of several steps, chains of radicals, reactions between molecules and those on surfaces weren't searched, and any of them can be far faster. The molecule is a precursor, a co-reactant or a possible by-product of a cycle that deposits a conductor, and may never have been made. Formulas show which atoms are joined, and no multiple bonds.", "method": {"program": "The DFT code, in Gaussian basis sets, with all electrons and scalar relativity (X2C), but for the values that are marked as in plane waves.", "search": "The learned potential OrbMol-v2 searched each species' shapes, conformers and spins. It also ranked the breaking of every bond outside a ring, and the usual eliminations, in which an atom or group moves through a ring of up to six to another that then leaves. It sought the saddles of up to six with low products. DFT followed the loss of each ligand from a metal, and what the potential found likeliest of the rest. Retro-ene steps, those that break two bonds of a ring, and most within one alkyl group weren't searched.", "structures": "The lowest few forms of each low spin, and the saddles, were relaxed in PBE0-D3(BJ), which also gave the harmonic vibrations. That used x2c-TZVPPall on C and H, and the energies' basis on other atoms.", "energies": "Single points on those structures, each with a search for lower electronic states, in x2c-TZVPPall (quadruple zeta from K on) with added diffuse functions, and with no counterpoise correction. Open shells are unrestricted, and so is a singlet where that lowers it. Each species has the spin that is lowest in ωB97M-V, which is the main method, and a saddle has the molecule's. ωB97M(2) is a double hybrid, which can fail badly for a partly filled d shell.", "CCSD(T)": "On restricted Hartree–Fock orbitals, in x2c-TZVPPall, plus MP2's change on going to x2c-QZVPPall with added diffuse functions. Hf to Hg instead have cc-pwCVTZ-PP and cc-pwCVQZ-PP, with core potentials. The valence is correlated, with any shells just under it. It isn't extrapolated to a complete basis.", "plane_waves": "Four functionals that are used on metals' surfaces are shown for comparison, and enter no rate. They are PAW single points on the same structures and spins, with 10 Å or more between periodic images, and cutoffs centred on 510 or 570 eV. RPBE has no dispersion, and optB88-vdW is close kin to rev-vdW-DF2, so their agreement shows little.", "thermal_terms": "An ideal gas of rigid rotors with unscaled harmonic vibrations, in one conformer. The entropy of modes under about 100 cm⁻¹ is damped by Grimme's formula. All the methods share these terms, and the spin–orbit shift.", "charges_and_bond_orders": "Intrinsic charges come from the DFT code's own form of intrinsic atomic orbitals, and bond orders are Wiberg–Mayer indices in similar orbitals.", "rates": "A channel with a saddle has transition-state theory's rate, with no tunnelling. One without is a rough ceiling, as no path was calculated: the equilibrium constant, times the rate at which its products would rejoin at every collision of hard spheres 5 Å across. That ceiling and kT/h cap every channel. A barrier to rejoining, a change of spin or the need to line up can make the real rate lower by powers of ten. Each is then slowed to 100 Pa of N2 by Lindemann and Hinshelwood's formula, with strong collisions and harmonic states. They're forward rates alone, and an error of 10 kJ/mol changes one 8-fold at 300 °C. The shared entropies' error can be tenfold too, and isn't in the spread."}, "check_against_measurements": "On 30 measured transition metals' bond enthalpies (nearly all to F, Cl or methyl, and none of them to Zr or Hf), ωB97M-V is off by a mean of 18 kJ/mol (4.8%), and passes the marks that were set beforehand. Those had too few cases like this molecule's fastest channel to check it. Against 5 measured rates of silanes' and aluminium alkyls' eliminations at high pressure, the rates were off by a mean factor of 18.1 in ωB97M-V, 19.8 in PBE0-D3(BJ) and 86.0 in r²SCAN-D4. As free-energy barriers, in ωB97M-V, 8 differences between them of over 0.2 eV (0.68 on average) were 29% off, and 100% had the right sign. So ωB97M-V missed our pass mark (tenfold, with differences under 50% off and 85% right in sign). No transition metal's rate was checked, nor the slowing at low pressure.", "searched": {"starts_of_the_molecule": 26, "channels_ranked_by_the_learned_potential": 1, "saddles_sought": 0, "saddles_that_it_found": 0}, "doubts": ["Some of these results are doubtful; see the notes after them."], "channels": [{"reaction": "CoO → Co + O", "how": "a ligand leaves the metal", "products_less_the_molecule": {"enthalpy_at_298_K_kJ_per_mol": {"ωB97M-V": 344.8, "PBE0-D3(BJ)": 359.1, "r²SCAN-D4": 435.7, "ωB97M(2)": 416.4, "CCSD(T)": 376.3}, "agreement": "They agree on its sign, and span 91 kJ/mol, or 26% of ωB97M-V's.", "the_same_in_plane_waves": {"rev-vdW-DF2": 489.7, "r²SCAN+rVV10": 438.3, "optB88-vdW": 475.2, "RPBE": 450.4}, "spin–orbit_shift_within_those_kJ_per_mol (only degenerate radicals' and atoms' first-order lowering)": -4.4, "PBE0-D3(BJ)_entropy_at_298_K_and_1_bar_J_per_mol_K": 109}, "ceiling_on_the_forward_rate_at_300_°C": {"log10_per_s_in_100_Pa_of_N2": {"ωB97M-V": -24.2, "PBE0-D3(BJ)": -25.5, "r²SCAN-D4": -32.5, "ωB97M(2)": -30.8, "CCSD(T)": -27.1}, "in_ωB97M-V": {"at_high_pressure": {"log10_per_s": -15.7, "Arrhenius_energy_kJ_per_mol": 344, "log10_of_the_prefactor_per_s": 15.7}, "log10_of_the_share_of_10_Pa_of_this_reactant_that_this_step_alone_would_split_at_equilibrium": -10.8}}}], "these_channels_together": {"conditions": "10 Pa of the vapour in 100 Pa of N2. In ωB97M-V at 300 °C the fastest is CoO → Co + O, which has only a ceiling. It's for single molecules, with no oligomer counted.", "fastest_of_them_at_300_°C": "the same in every method", "log10_of_the_ceiling_on_the_forward_rate_per_s": {"100 °C": {"ωB97M-V": -40.8, "PBE0-D3(BJ)": -42.8, "r²SCAN-D4": -53.5, "ωB97M(2)": -50.8, "CCSD(T)": -45.2}, "200 °C": {"ωB97M-V": -30.8, "PBE0-D3(BJ)": -32.4, "r²SCAN-D4": -40.8, "ωB97M(2)": -38.7, "CCSD(T)": -34.2}, "300 °C": {"ωB97M-V": -24.2, "PBE0-D3(BJ)": -25.5, "r²SCAN-D4": -32.5, "ωB97M(2)": -30.8, "CCSD(T)": -27.1}, "400 °C": {"ωB97M-V": -19.6, "PBE0-D3(BJ)": -20.8, "r²SCAN-D4": -26.7, "ωB97M(2)": -25.2, "CCSD(T)": -22.1}}, "spread_across_methods_in_powers_of_ten": {"100 °C": 12.7, "200 °C": 10.0, "300 °C": 8.3, "400 °C": 7.1}, "°C_at_which_the_ceiling_on_the_forward_rate_reaches_0.01_per_s": {"ωB97M-V": "over 800", "PBE0-D3(BJ)": "over 800", "r²SCAN-D4": "over 800", "ωB97M(2)": "over 800", "CCSD(T)": "over 800"}, "°C_at_which_CoO → Co + O_alone_would_split_1%_of_10_Pa_of_its_reactant_at_equilibrium": {"ωB97M-V": "over 800", "PBE0-D3(BJ)": "over 800", "r²SCAN-D4": "over 800", "ωB97M(2)": "over 800", "CCSD(T)": "over 800"}}, "species": [{"species": "CoO", "spin_in_ωB97M-V": "quartet", "spins_relaxed_in_DFT": ["doublet", "quartet", "sextet"], "other_low_spins'_electronic_energies_over_it_kJ_per_mol": {"broken-symmetry doublet": {"ωB97M-V": 66.6, "PBE0-D3(BJ)": 66.3, "r²SCAN-D4": 63.8, "ωB97M(2)": 96.7}}, "in_PBE0-D3(BJ)": {"ligands": [{"ligand": "O", "count": 1, "distances_Å": {"Co–O": [1.6]}, "summed_bond_order": 1.77, "intrinsic_charge_e": -0.75}], "centre's_charge_e": {"intrinsic": 0.75, "Bader": 0.75}, "dipole_moment_D": 4.75, "highest_filled_level_eV": -6.46, "orbital_gap_eV": 3.24, "zero_point_energy_kJ_per_mol": 5.6, "entropy_at_298_K_J_per_mol_K": 232, "atoms_Å": "Co 0.000 0.000 0.000; O -0.985 1.007 -0.759"}}, {"species": "Co", "spin_in_ωB97M-V": "quartet", "spins_relaxed_in_DFT": ["doublet", "quartet"], "other_low_spins'_electronic_energies_over_it_kJ_per_mol": {"broken-symmetry doublet": {"ωB97M-V": 61.5, "PBE0-D3(BJ)": 53.2, "r²SCAN-D4": 45.7, "ωB97M(2)": 50.2}}}, {"species": "O", "spin_in_ωB97M-V": "triplet", "other_low_spins'_electronic_energies_over_it_kJ_per_mol": {"broken-symmetry singlet": {"ωB97M-V": 85.8, "PBE0-D3(BJ)": 72.3, "r²SCAN-D4": 61.5, "ωB97M(2)": 87.5}}}], "relaxed_again_in_plane_waves": {"method": "From the same search, relaxed in rev-vdW-DF2 with the spin held, and with vibrations by finite differences. Its entropy is harmonic, at 1 bar, with softer modes raised to 50 cm⁻¹.", "species": [{"species": "CoO", "in_rev-vdW-DF2": {"spin": "quartet", "entropy_at_298_K_J_per_mol_K": 233, "wavenumbers_cm⁻¹_(imaginary_as_negative)": "859"}, "other_low_spins'_electronic_energies_over_it_kJ_per_mol": {"doublet": {"rev-vdW-DF2": 59.3, "r²SCAN+rVV10": 62.4, "optB88-vdW": 57.5, "RPBE": 59.8}}}]}, "notes_on_the_results": {"doubts": ["ωB97M-V's energy of CoO → Co + O is 32 kJ/mol below CCSD(T)'s 383 (both electronic), so the main value is unsure.", "CCSD(T) is unsure for CoO, whose T1 diagnostic is 0.084.", "The DFT code warned of CoO in CCSD(T) (failed full ci check), so that method's value is less sure."]}, "run_times": ["search over shapes, conformers and spins, with the learned potential OrbMol-v2 (2 atoms): 13 s on 4 vCPUs (AMD EPYC).", "rev-vdW-DF2 relaxations and vibrations in plane waves, in the DFT code (2 atoms): 1,282 s on 8 vCPUs (Intel Xeon).", "single points in four functionals in plane waves, in the DFT code, 5 runs (1 to 2 atoms): 57 to 517 s each on 8 vCPUs (AMD EPYC).", "PBE0-D3(BJ) relaxations and vibrations, in the DFT code, 3 runs (1 to 2 atoms): 7 to 691 s each on 4 vCPUs (AMD EPYC, Intel Xeon).", "single points in four functionals, with PBE0's charges and bond orders, in the DFT code, 6 runs (1 to 2 atoms): 4 to 369 s each on 4 vCPUs (AMD EPYC, Intel Xeon).", "survey of the ways to fall apart, with the learned potential OrbMol-v2 (2 atoms): 18 s on 4 vCPUs (Intel Xeon).", "CCSD(T) in a triple-zeta basis, and MP2 in a quadruple-zeta one, in the DFT code, 3 runs (1 to 2 atoms): 3 to 327 s each on 4 vCPUs (AMD EPYC, Intel Xeon)."]}